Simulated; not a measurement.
{"formula": "Mo3IrB3", "space_group": "Cmcm", "property": "relaxed structure and formation energy", "method": {"name": "r²SCAN", "program": "dft", "known_error": "On alloys and other crystals with few anions or none in our tests, it missed measured formation enthalpies by 0.05 eV per atom and volumes by 1.5% on average. Its competing phases and elements may have used any of our builds. Put on one zero, their energies agreed within 0.13 meV per atom in nine of ten, but about one magnetic run in fifty ended in another state."}, "notes": ["A learned potential took the relaxation's first steps, and DFT finished it. No distortion of lower symmetry was looked for, except any that an order of spins or orbitals brings, so the crystal may be unstable against one.", "The values with spin–orbit coupling rest on a further run, with no atom moved. All the others leave it out.", "The hull is built from a list of measured and predicted phases of these elements, in the same method. Most of those were relaxed by a learned potential and then loosely by DFT, which in a few left the potential's cell as it was.", "In our tests the cohesive energies of 22 transition metals missed by 0.4 eV per atom on average, and a compound carries its elements' errors in proportion.", "The states at the Fermi level are averaged over about 0.1 eV.", "A label such as Mo1 counts that element's sites, in the structure's order.", "The formation energy is relative to bcc Mo, fcc Ir and α-rhombohedral B.", "Our list of phases has no other structure of this formula, so none was compared."], "values": {"formation_energy_eV_per_atom": -0.437, "energy_above_hull_meV_per_atom": 49, "cohesive_energy_eV_per_atom": 6.52, "band_gap_eV": 0.0, "states_at_fermi_level_per_eV_per_atom": 0.51, "unenhanced_sommerfeld_coefficient_mJ_per_K2_per_mol_of_atoms": 1.21, "density_g_per_cm3": 11.03, "volume_Å3_per_atom": 11.02, "magnetic_order": "none", "formation_energy_with_spin_orbit_eV_per_atom": -0.434, "band_gap_with_spin_orbit_eV": 0.0, "states_at_fermi_level_with_spin_orbit_per_eV_per_atom": 0.51, "dimensions_of_bonding": 3, "is_polar": false, "nearest_neighbours_Å": {"B–B": 1.83, "Ir–B": 2.18, "Mo–B": 2.3}, "neighbours": {"Mo1": "7 B (4 at 2.36, 2 at 2.40 and 1 at 2.54 Å), 2 Ir at 2.78 Å and 8 Mo (4 at 2.88, 2 at 2.89 and 2 at 3.20 Å)", "Mo2": "6 B (4 at 2.30 to 2.31 and 2 at 2.66 to 2.75 Å), 3 Ir (2 at 2.77 and 1 at 2.78 Å) and 8 Mo at 2.88 to 3.20 Å", "Ir": "4 B at 2.18 Å and 8 Mo (4 at 2.77 and 4 at 2.78 Å)", "B1": "2 B at 1.83 Å (115° apart) and 7 Mo (4 at 2.30, 2 at 2.40 and 1 at 2.54 Å)", "B2": "1 B at 1.83 Å, 2 Ir at 2.18 Å and 6 Mo (4 at 2.31 to 2.36 and 2 at 2.66 to 2.75 Å)"}, "shortest_distances_of_other_pairs_Å": {"Ir–Ir": 3.2}, "lowest_mixture_of_other_formulas": [{"formula": "MoB", "space_group": "I4_1/amd", "share_of_atoms": 0.738, "formation_energy_eV_per_atom": -0.525, "structure_is_from": "the Materials Project"}, {"formula": "MoIr3", "space_group": "P6_3/mmc", "share_of_atoms": 0.143, "formation_energy_eV_per_atom": -0.36, "structure_is_from": "the Materials Project"}, {"formula": "Mo2Ir3B5", "space_group": "Imm2", "share_of_atoms": 0.119, "formation_energy_eV_per_atom": -0.399, "structure_is_by_analogy": true}], "energy_above_that_mixture_meV_per_atom": 49}, "structure": {"cell": {"a": 3.198, "b": 8.662, "c": 11.14}, "sites": [["Mo", "4c", 0, 0.0005, 0.25], ["Mo", "8f", 0, 0.2842, 0.6151], ["Ir", "4a", 0, 0, 0], ["B", "4c", 0, 0.2941, 0.25], ["B", "8f", 0, 0.4084, 0.1118]], "relaxed_in": "r²SCAN", "before_relaxation": {"source": "a guess, made by putting other elements into another crystal's structure, and relaxing or resizing it with learned potentials", "space_group": "Cmcm", "cell": {"a": 3.193, "b": 8.71, "c": 11.164}, "sites": [["Mo", "4c", 0, 0.0016, 0.25], ["Mo", "8f", 0, 0.2819, 0.6146], ["Ir", "4a", 0, 0, 0], ["B", "4c", 0, 0.3003, 0.25], ["B", "8f", 0, 0.4108, 0.1111]]}}, "notes_on_the_results": {"notes": ["The relaxed crystal is itself among the listed phases, one built by analogy with a form of Mo₃CoB₃.", "No lower state came from starting with parallel or opposed spins."]}, "run_times": {"relaxation_and_ground_state": ["The learned potential PET-MAD, first guess at the structure, which DFT may not use (14 atoms): 13 s on 4 vCPUs (AMD EPYC).", "r²SCAN single point, 7 runs (14 atoms): from 11 s (192 k-points, light settings) to 24 s (192 k-points, spin-polarised, light settings) on 4 vCPUs (AMD EPYC), summing to 1.9 min.", "r²SCAN single point, 4 runs: from 8 s (14 atoms, 192 k-points, spin-polarised, light settings) to 16 s (28 atoms, 96 k-points, spin-polarised, light settings) on 16 vCPUs (AMD EPYC), summing to 48 s.", "r²SCAN relaxation (14 atoms, 288 k-points, 7 steps): 11 s on 16 vCPUs (AMD EPYC).", "r²SCAN single point with band energies (14 atoms, 288 k-points, bands at 274 k-points): 12 s on 16 vCPUs (AMD EPYC).", "r²SCAN single point with density of states (14 atoms, 180 k-points, 1,440-point k-mesh for the density of states): 12 s on 16 vCPUs (AMD EPYC).", "r²SCAN+SOC single point with density of states (14 atoms, 180 k-points, 1,440-point k-mesh for the density of states): 46 s on 16 vCPUs (AMD EPYC).", "Together these used 43 vCPU-minutes."]}}